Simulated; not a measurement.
{"material": "amorphous Al₅₅Si₄₅ oxide", "family": "silicate glasses and oxynitrides", "design": {"base": "Al", "second": "Si", "second_percent": 45, "third": null, "third_percent": 0, "fourth": null, "fourth_percent": 0, "nitrogen": 0}, "nominal_atomic_percent": {"Al": 20.18, "O": 63.3, "Si": 16.51}, "method": "One cell of this glass, which learned potentials quenched from the melt and DFT then relaxed. One cell's values scatter about the glass's. Springs kept the hot anions from pairing. So fast a quench leaves more disorder than a real glass has, and the composition may really crystallise or unmix. VASP then calculated the cells in r²SCAN+rVV10 at one k-point, without spin. A cell counts as relaxed if no force is over 0.15 eV/Å. A learned potential proposes how the ions follow a strain or a field, and directions in which it slides are pinned. That can leave one cell's modulus a fifth too high. The moduli are Voigt's averages, an upper bound. Neighbours are counted within 1.32 times the cation's usual distance to its three nearest anions, and their means are over the cations. The mean bond length averages each kind of bond's median. The formation energy is from the elements' crystals and molecules, whose runs had their own cutoff and k-meshes, with no correction. The electrons' responses are plain r²SCAN's. The spectrum is of independent electrons on a finer mesh, with the empty bands raised by HSE06's shift. Tauc's line is fitted where α is 30,000 to 200,000 per cm, and no gap is given where it ends well below the cells' lowest transitions. The index is at 633 nm, from ε∞ in a finite field, with that spectrum's dispersion.", "check_against_measurements": {"summary": "Against measurements on dense films and bulk glasses of oxides and oxynitrides, this method's mean error, and its root-mean-square error in a change, were: density 1% low and 5% (45 cases); Young's modulus 18% low and 21% (29 cases); index 1% high and 3% (34 cases); dielectric constant κ 3% low and 37% (76 cases); Tauc gap 13% low and 23% (31 cases, and 1 with no value). Over amorphous materials of all sorts, they were 1% high and 2% for 50 bond lengths, and 1% high and 13% for 53 coordination numbers. No formation energy or thermal conductivity was compared.", "properties": {"density": {"bar": "met", "least_change_taken_as_resolved": "12%"}, "Young's modulus": {"bar": "missed, with an error in a change of 21% (23% among films), against a bar of 11% and 64% for predicting no change", "least_change_taken_as_resolved": "26%"}, "refractive index": {"bar": "missed, with an error in a change of 4.1% among films, against a bar of 3.5% and 19% for predicting no change", "least_change_taken_as_resolved": "7%"}, "dielectric constant κ": {"bar": "missed, with an error in a change of 37% (45% among films), against a bar of 15% and 90% for predicting no change", "least_change_taken_as_resolved": "45%"}, "Tauc gap": {"bar": "missed, with an error in a change of 23%, against a bar of 9% and 39% for predicting no change", "least_change_taken_as_resolved": "26%"}, "mean bond length": {"bar": "missed, with an error in a change of 2.7% among films, against a bar of 2% and 22% for predicting no change", "least_change_taken_as_resolved": "4%"}, "mean coordination number": {"bar": "missed, with an error in a change of 13% (15% among films), against a bar of 10% and 69% for predicting no change", "least_change_taken_as_resolved": "17%"}}}, "atoms_in_the_cell": {"Al": 20, "O": 62, "Si": 16}, "density_g_per_cm3": 2.393, "youngs_modulus_gpa": 75.194, "mean_coordination": 4.111, "mean_bond_length_angstrom": 1.712, "formation_energy_ev_per_atom": -3.036, "bulk_modulus_gpa": 53.561, "shear_modulus_gpa": 29.697, "failures": [], "structure_from_the_learned_potential": {"cubic_cell_side_angstrom": 11.13, "positions_angstrom": {"Al": [[10.626, 5.934, 6.121], [5.337, 2.532, 1.538], [1.659, 9.608, 2.58], [2.955, 6.746, 1.817], [9.318, 4.469, 8.765], [5.674, 4.204, 10.066], [7.52, 10.596, 7.319], [11.037, 2.967, 5.126], [6.282, 10.814, 1.514], [4.713, 7.17, 10.239], [10.198, 9.211, 2.851], [5.171, 5.15, 1.399], [8.752, 1.071, 4.419], [0.619, 6.042, 8.855], [8.355, 4.749, 5.909], [3.538, 5.99, 8.21], [3.366, 9.684, 0.304], [3.621, 9.899, 6.544], [3.786, 5.976, 4.258], [0.782, 10.739, 0.11]], "O": [[3.94, 5.397, 2.641], [11.047, 0.915, 10.596], [5.156, 6.947, 4.592], [0.587, 8.881, 3.792], [7.006, 9.883, 0.238], [3.638, 2.343, 5.196], [7.862, 1.117, 7.763], [0.712, 7.002, 5.689], [3.535, 2.874, 7.778], [10.61, 5.273, 7.759], [6.537, 10.111, 3.079], [2.495, 10.972, 3.211], [8.271, 5.186, 2.702], [5.877, 2.473, 6.714], [6.636, 7.103, 6.804], [4.667, 9.056, 10.362], [6.105, 3.892, 2.44], [8.219, 3.774, 7.389], [4.737, 3.701, 0.324], [2.682, 8.571, 1.56], [5.172, 9.144, 6.208], [8.486, 9.101, 7.136], [2.38, 0.153, 0.681], [10.064, 4.444, 5.316], [7.093, 4.439, 4.846], [7.587, 11.063, 5.389], [4.494, 10.613, 1.412], [1.767, 9.448, 10.359], [9.085, 10.437, 3.553], [1.173, 2.601, 9.047], [8.144, 2.457, 3.521], [1.855, 5.783, 0.894], [3.086, 7.295, 9.399], [9.538, 7.634, 2.782], [0.148, 9.947, 1.587], [6.501, 1.349, 1.267], [6.598, 5.29, 0.087], [3.015, 4.84, 5.289], [10.15, 1.545, 5.235], [7.734, 8.409, 4.777], [4.13, 0.413, 6.794], [2.439, 7.075, 3.697], [8.936, 6.503, 6.132], [4.489, 6.714, 0.752], [8.29, 5.753, 9.291], [3.866, 1.967, 2.26], [2.078, 4.988, 8.312], [3.988, 6.835, 6.836], [4.853, 5.56, 9.268], [11.034, 5.548, 10.306], [9.801, 3.079, 9.637], [0.776, 7.719, 8.524], [6.567, 7.62, 10.05], [1.34, 3.178, 6.424], [2.523, 9.071, 5.438], [10.571, 5.403, 1.741], [8.595, 6.855, 0.596], [6.532, 3.034, 9.194], [1.243, 3.149, 4.0], [6.542, 10.032, 8.685], [2.777, 9.558, 8.019], [0.574, 3.378, 0.373]], "Si": [[2.003, 3.347, 7.937], [7.611, 6.392, 10.563], [7.601, 9.896, 4.202], [0.502, 5.009, 0.589], [5.23, 7.543, 6.074], [7.11, 2.518, 7.794], [7.458, 3.923, 3.366], [9.241, 6.271, 1.988], [2.438, 3.392, 5.027], [3.324, 0.52, 2.031], [6.312, 9.331, 10.068], [1.589, 7.983, 4.785], [4.341, 1.959, 6.62], [7.98, 7.849, 6.294], [2.053, 8.57, 8.983], [0.029, 2.479, 10.243]]}}, "structure_relaxed_by_dft": {"cubic_cell_side_angstrom": 11.119, "positions_angstrom": {"Al": [[10.614, 5.915, 6.11], [5.334, 2.524, 1.534], [1.662, 9.589, 2.574], [2.97, 6.746, 1.82], [9.301, 4.458, 8.739], [5.664, 4.197, 10.055], [7.533, 10.586, 7.308], [11.024, 2.954, 5.117], [6.281, 10.8, 1.505], [4.706, 7.165, 10.228], [10.191, 9.21, 2.855], [5.171, 5.142, 1.399], [8.745, 1.061, 4.422], [0.611, 6.044, 8.842], [8.337, 4.745, 5.895], [3.533, 5.983, 8.203], [3.362, 9.676, 0.297], [3.621, 9.895, 6.537], [3.787, 5.976, 4.258], [0.772, 10.725, 0.111]], "O": [[3.949, 5.393, 2.646], [11.033, 0.916, 10.591], [5.169, 6.93, 4.595], [0.584, 8.87, 3.79], [7.005, 9.867, 0.233], [3.64, 2.355, 5.181], [7.865, 1.118, 7.75], [0.712, 6.978, 5.675], [3.528, 2.881, 7.762], [10.596, 5.261, 7.752], [6.524, 10.089, 3.067], [2.51, 10.938, 3.226], [8.261, 5.187, 2.707], [5.876, 2.477, 6.7], [6.631, 7.105, 6.82], [4.661, 9.046, 10.346], [6.102, 3.883, 2.43], [8.205, 3.771, 7.374], [4.733, 3.695, 0.326], [2.681, 8.556, 1.548], [5.171, 9.145, 6.188], [8.5, 9.095, 7.133], [2.364, 0.143, 0.704], [10.045, 4.427, 5.31], [7.063, 4.446, 4.842], [7.576, 11.047, 5.39], [4.493, 10.604, 1.401], [1.763, 9.444, 10.349], [9.072, 10.434, 3.554], [1.169, 2.61, 9.045], [8.129, 2.451, 3.538], [1.869, 5.771, 0.912], [3.079, 7.287, 9.392], [9.518, 7.639, 2.788], [0.145, 9.926, 1.587], [6.498, 1.344, 1.261], [6.59, 5.281, 0.084], [3.003, 4.846, 5.286], [10.146, 1.525, 5.239], [7.723, 8.395, 4.781], [4.119, 0.42, 6.782], [2.451, 7.081, 3.692], [8.928, 6.49, 6.125], [4.493, 6.705, 0.751], [8.288, 5.746, 9.276], [3.867, 1.964, 2.266], [2.065, 4.994, 8.29], [3.984, 6.842, 6.837], [4.845, 5.553, 9.26], [11.043, 5.561, 10.304], [9.782, 3.086, 9.632], [0.773, 7.72, 8.502], [6.56, 7.61, 10.038], [1.331, 3.177, 6.412], [2.514, 9.064, 5.448], [10.565, 5.409, 1.749], [8.587, 6.849, 0.597], [6.522, 3.029, 9.185], [1.236, 3.146, 3.985], [6.536, 10.017, 8.659], [2.796, 9.555, 8.02], [0.568, 3.378, 0.386]], "Si": [[1.991, 3.351, 7.926], [7.608, 6.384, 10.55], [7.583, 9.879, 4.198], [0.51, 5.011, 0.597], [5.231, 7.541, 6.072], [7.106, 2.516, 7.784], [7.446, 3.921, 3.366], [9.231, 6.273, 1.995], [2.43, 3.396, 5.013], [3.324, 0.514, 2.042], [6.307, 9.32, 10.048], [1.586, 7.976, 4.786], [4.338, 1.965, 6.606], [7.98, 7.839, 6.299], [2.051, 8.568, 8.971], [0.02, 2.482, 10.241]]}}, "run_times": ["melt and quench on the learned potential PET-MAD-S 1.6 (with VASP's single points, to correct its pressure), 6 runs (98 to 101 atoms): 2,714 to 7,546 s each on 4 vCPUs (AMD EPYC, Intel Xeon).", "r²SCAN+rVV10 relaxation in VASP, 6 runs (98 to 101 atoms): 190 to 338 s each on 16 vCPUs (AMD EPYC, Intel Xeon).", "r²SCAN response to a field in VASP, 4 runs (98 to 101 atoms): 876 to 1,297 s each on 16 vCPUs (AMD EPYC).", "r²SCAN+rVV10 force constants in VASP, 4 runs (98 to 101 atoms): 350 to 578 s each on 16 vCPUs (AMD EPYC, Intel Xeon).", "r²SCAN+rVV10 elastic constants in VASP, 5 runs (98 to 101 atoms): 525 to 817 s each on 16 vCPUs (AMD EPYC, Intel Xeon).", "HSE06 levels in VASP, 4 runs (98 to 101 atoms): 114 to 176 s each on 16 vCPUs (AMD EPYC).", "r²SCAN optical spectrum in VASP, 4 runs (98 to 101 atoms): 331 to 542 s each on 16 vCPUs (AMD EPYC, Intel Xeon).", "r²SCAN+rVV10 elastic constants in VASP, with no result: 901 s on 16 vCPUs (AMD EPYC)."]}